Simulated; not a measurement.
{"formula": "Pd3AuGa2", "space_group": "Ibam", "property": "plasma frequency and Fermi velocity", "method": {"name": "r²SCAN", "program": "The DFT code and BoltzTraP2 26.3.1", "known_error": "In our tests on 28 metals, its plasma frequencies missed the measured ones by 13% in the median and were mostly too high, most of all in the magnets Fe and FeSn, at 1.7 and 2.6 times the measured."}, "notes": ["BoltzTraP2 interpolated the bands from 484 irreducible k-points. The sums over the Fermi surface are at 300 K, without spin–orbit coupling. The plasma frequency is Drude's, unscreened. All electrons are taken to have one mean free path λ, which isn't calculated. Correlations that make electrons heavier are left out."], "values": {"plasma_frequency_eV": 5.22, "rms_fermi_velocity_1e5_m_per_s": 8.12, "resistivity_times_mean_free_path_1e-16_ohm_m2": 15.2, "lowest_plasma_frequency_eV": 5.11, "highest_plasma_frequency_eV": 5.29, "resistivity_times_mean_free_path_along_best_axis_1e-16_ohm_m2": 15.0, "resistivity_times_mean_free_path_along_worst_axis_1e-16_ohm_m2": 15.2}, "structure": {"cell": {"a": 5.335, "b": 13.299, "c": 5.346}, "sites": [["Pd", "4a", 0, 0, 0.25], ["Pd", "8j", 0.2306, 0.3196, 0], ["Au", "4b", 0.5, 0, 0.25], ["Ga", "8j", 0.221, 0.1369, 0]], "relaxed_in": "r²SCAN", "starting_structure": "a calculated one from the Alexandria database"}, "ground_state": {"method": "r²SCAN", "program": "dft", "energy_above_hull_meV_per_atom": 73, "magnetic_order": "none"}, "notes_on_the_results": {"notes": ["The plasma frequency is 5.29 eV along c, 5.26 along a and 5.11 along b, with a root mean square of 5.22. On their own k-mesh, these sums have 0.25 states per eV and atom at the Fermi level.", "The resistivity times λ is 15.0 × 10⁻¹⁶ Ω m² along b, 15.2 along c and 15.2 along a, with a harmonic mean of 15.2."]}, "run_times": {"this_property": ["r²SCAN single point with band energies, 5 runs (12 atoms, 243 k-points): from 18 s (bands at 192 k-points) to 35 s (bands at 320 k-points) on 16 vCPUs (Intel Xeon), summing to 2.2 min.", "BoltzTraP2, band interpolation and Boltzmann transport, 3 runs (12 atoms, 4 bands): from 11 s (77 irreducible k-points) to 14 s (484 irreducible k-points) on 4 vCPUs (AMD EPYC), summing to 36 s.", "Together these used 38 vCPU-minutes."]}}